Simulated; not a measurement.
{"material": "amorphous La₀.₅Ti₀.₅O₁.₀₇N₀.₄₆ on GaN", "family": "amorphous insulators on GaN and silicon carbide", "design": {"channel": "GaN", "host": "La", "guest": "Ti", "share": 0.5, "nitrogen": 0.3}, "what": "one cell of amorphous La₀.₅Ti₀.₅O₁.₀₇N₀.₄₆", "formula": "La20Ti20N18O43", "method": "Quenched from the melt with the learned potential PET-MAD, which also gave the vibrations, and relaxed with its cell in r²SCAN (our DFT code). The gap with vibrations is from one snapshot, so its difference from the gap at rest is noisy. A gap is at Γ. It passes over one filled level for every 20 anions, and up to as many empty ones that are spread over fewer than ten atoms. The optical permittivity is from r²SCAN in VASP.", "check_against_measurements": {"summary": "Barriers for holes were compared with 18 photoemission values from three groups, mostly of simple oxides on GaN. A change of insulator within one group's values was 0.63 eV off, against 1.03 eV for predicting no change, but among the metal oxides alone it was hardly better than predicting no change. Barriers for electrons failed the same check (1.6 eV off, no better than no change), and oxynitrides, the interface's own dipole and the other properties are unchecked.", "properties": {"barrier for holes": {"bar": "missed, with an error in a change of 0.63 eV, where 0.5 was allowed and predicting no change gives 1.03", "least_change_taken_as_resolved": "0.65 eV"}}, "failed": {"barrier for electrons": "an error in a change of 1.63 eV, against a bar of 0.50 and 1.60 for predicting no change"}}, "known_limit": "Against 12 measured cases on GaN and SiC, ten of this method's conduction edges were within about 0.8 eV, as often high as low. MgO's was about 3 eV too low, and that of an oxide of Al and Ti 1.5 eV too high. So a change in the barrier for electrons between insulators was no better than predicting none.", "caveats": ["By our own rule, a cell is partly crystallised if its cations' strongest Bragg peak is over half a perfect crystal's. Glassy ones have 0.15 to 0.4 of it, and some lie between.", "The hybrid's gaps of these glasses can miss those of real films by about 2 eV either way. Silica's is 9.9 eV against a measured 8.9 (Afanas'ev and Stesmans, 2000), and MgO's barriers on GaN are 2.3 eV for holes and 0.1 for electrons, against a measured 1.2 and 2.8 (Supardan and colleagues, 2019)."], "quench_ps": 13.8, "partly_crystallised": false, "density_g_cm3": 5.063, "optical_permittivity_zz": 5.127, "gap_ev": {"r2scan": 2.779, "hse06": 3.649, "dielectric_dependent_pbe0": 3.961, "dielectric_dependent_pbe0_with_vibrations": 3.601}, "cations": {"La": {"anions_around": 7.05, "median_bond_angstrom": 2.535}, "Ti": {"anions_around": 4.75, "median_bond_angstrom": 1.934}}, "largest_force_left_ev_angstrom": 0.03, "structure_from_learned_potential": {"lattice_angstrom": [[11.515, 0.0, 0.0], [0.0, 11.515, 0.0], [0.0, 0.0, 11.515]], "sites_fractional": [["O", 0.8201, 0.4392, 0.1234], ["N", 0.8881, 0.0122, 0.8943], ["N", 0.6599, 0.2841, 0.8318], ["O", 0.6653, 0.8723, 0.1489], ["Ti", 0.5895, 0.4239, 0.7896], ["N", 0.9197, 0.59, 0.3475], ["O", 0.9753, 0.4228, 0.8552], ["O", 0.3045, 0.2903, 0.1675], ["N", 0.6976, 0.2413, 0.4839], ["La", 0.4745, 0.7599, 0.1192], ["La", 0.0425, 0.8414, 0.5548], ["O", 0.2476, 0.5148, 0.3213], ["O", 0.3674, 0.5727, 0.0695], ["La", 0.117, 0.3548, 0.7235], ["O", 0.854, 0.119, 0.3089], ["O", 0.3572, 0.9335, 0.1326], ["La", 0.1947, 0.3091, 0.0159], ["O", 0.9539, 0.3334, 0.3071], ["Ti", 0.59, 0.1241, 0.4528], ["O", 0.6255, 0.0009, 0.7661], ["Ti", 0.4298, 0.655, 0.6392], ["Ti", 0.9903, 0.1561, 0.2293], ["Ti", 0.5187, 0.6933, 0.4084], ["La", 0.4272, 0.1306, 0.178], ["O", 0.2705, 0.3885, 0.5769], ["La", 0.4927, 0.1409, 0.7577], ["La", 0.1853, 0.9481, 0.2719], ["Ti", 0.9601, 0.0435, 0.7467], ["N", 0.1406, 0.9023, 0.9646], ["O", 0.54, 0.6247, 0.2539], ["Ti", 0.4165, 0.8028, 0.8281], ["N", 0.5293, 0.7604, 0.5725], ["N", 0.1134, 0.9617, 0.7306], ["Ti", 0.593, 0.265, 0.9869], ["La", 0.1378, 0.6561, 0.0249], ["O", 0.1759, 0.7288, 0.2271], ["La", 0.7234, 0.2802, 0.2504], ["La", 0.7433, 0.615, 0.1962], ["Ti", 0.2944, 0.9468, 0.9856], ["Ti", 0.6365, 0.6689, 0.8789], ["O", 0.1348, 0.6817, 0.4442], ["La", 0.9012, 0.1791, 0.5134], ["N", 0.3099, 0.7613, 0.6859], ["O", 0.0749, 0.7117, 0.8167], ["Ti", 0.1831, 0.822, 0.8009], ["Ti", 0.0249, 0.0185, 0.9855], ["La", 0.7678, 0.9311, 0.3028], ["Ti", 0.2671, 0.6632, 0.3633], ["N", 0.3114, 0.7638, 0.9366], ["O", 0.1069, 0.1363, 0.329], ["O", 0.9971, 0.2664, 0.0948], ["O", 0.2678, 0.1806, 0.7107], ["N", 0.7953, 0.4892, 0.5648], ["O", 0.6622, 0.9855, 0.4736], ["O", 0.0462, 0.5107, 0.6325], ["O", 0.4261, 0.3171, 0.4051], ["N", 0.3938, 0.7839, 0.3562], ["N", 0.4837, 0.6238, 0.8024], ["N", 0.4768, 0.3939, 0.9132], ["O", 0.1898, 0.9501, 0.4764], ["Ti", 0.8122, 0.6211, 0.4693], ["La", 0.2556, 0.1871, 0.4754], ["O", 0.5258, 0.124, 0.9717], ["N", 0.3461, 0.9626, 0.8185], ["Ti", 0.0128, 0.7104, 0.2827], ["N", 0.5393, 0.4139, 0.6258], ["O", 0.9714, 0.8483, 0.3482], ["Ti", 0.3861, 0.5282, 0.916], ["Ti", 0.2129, 0.0734, 0.808], ["O", 0.7521, 0.7568, 0.8182], ["O", 0.7085, 0.5275, 0.8284], ["O", 0.5531, 0.3125, 0.1424], ["O", 0.9376, 0.2016, 0.7161], ["O", 0.7329, 0.2002, 0.0483], ["O", 0.2386, 0.4775, 0.8862], ["O", 0.0965, 0.4781, 0.1166], ["O", 0.868, 0.7219, 0.5799], ["O", 0.0831, 0.1511, 0.8908], ["O", 0.6346, 0.639, 0.0317], ["La", 0.7154, 0.8715, 0.6411], ["La", 0.4249, 0.4461, 0.2299], ["O", 0.5999, 0.1152, 0.2934], ["N", 0.8975, 0.9862, 0.611], ["O", 0.0752, 0.2766, 0.5304], ["N", 0.4095, 0.5834, 0.4774], ["La", 0.3792, 0.9136, 0.5288], ["O", 0.7012, 0.7199, 0.3915], ["La", 0.8641, 0.2676, 0.9017], ["La", 0.6914, 0.9753, 0.9601], ["Ti", 0.4103, 0.4218, 0.5225], ["La", 0.8984, 0.5833, 0.7488], ["N", 0.0078, 0.0226, 0.1446], ["O", 0.2789, 0.1092, 0.9817], ["O", 0.9522, 0.7016, 0.1392], ["O", 0.343, 0.0624, 0.3427], ["La", 0.0743, 0.466, 0.4465], ["O", 0.6657, 0.4547, 0.3596], ["O", 0.4624, 0.1074, 0.5561], ["Ti", 0.9661, 0.408, 0.169], ["Ti", 0.6716, 0.4027, 0.5117], ["O", 0.5485, 0.8209, 0.9234]]}, "structure_after_r2scan": {"lattice_angstrom": [[11.488, -0.068, 0.118], [-0.068, 11.55, -0.069], [0.118, -0.069, 11.559]], "sites_fractional": [["O", 0.816, 0.4462, 0.1369], ["N", 0.8886, 0.0173, 0.8988], ["N", 0.6648, 0.283, 0.8339], ["O", 0.6772, 0.8573, 0.1424], ["Ti", 0.5928, 0.4192, 0.7918], ["N", 0.9228, 0.576, 0.3342], ["O", 0.9761, 0.4281, 0.8568], ["O", 0.2943, 0.2876, 0.1715], ["N", 0.7056, 0.238, 0.4789], ["La", 0.4691, 0.7576, 0.1211], ["La", 0.0427, 0.83, 0.561], ["O", 0.2456, 0.5147, 0.3228], ["O", 0.3629, 0.5759, 0.0671], ["La", 0.1259, 0.3589, 0.7285], ["O", 0.8459, 0.1234, 0.3015], ["O", 0.3536, 0.9323, 0.1332], ["La", 0.1834, 0.3136, 0.0248], ["O", 0.949, 0.3328, 0.3197], ["Ti", 0.5996, 0.1169, 0.4499], ["O", 0.6241, 0.9929, 0.7563], ["Ti", 0.4254, 0.6618, 0.636], ["Ti", 0.9868, 0.1653, 0.2346], ["Ti", 0.5225, 0.6859, 0.4046], ["La", 0.422, 0.1313, 0.1769], ["O", 0.2824, 0.3853, 0.5811], ["La", 0.5003, 0.1395, 0.7529], ["La", 0.172, 0.9519, 0.2741], ["Ti", 0.96, 0.0419, 0.7466], ["N", 0.1313, 0.8994, 0.9694], ["O", 0.5412, 0.6156, 0.2492], ["Ti", 0.411, 0.8071, 0.8279], ["N", 0.5283, 0.7617, 0.5649], ["N", 0.1166, 0.9696, 0.7335], ["Ti", 0.5948, 0.2633, 0.9886], ["La", 0.1314, 0.6569, 0.0182], ["O", 0.1771, 0.7267, 0.2236], ["La", 0.7172, 0.2862, 0.2536], ["La", 0.7432, 0.6334, 0.1821], ["Ti", 0.287, 0.9459, 0.9909], ["Ti", 0.6303, 0.6711, 0.8727], ["O", 0.1299, 0.6794, 0.4388], ["La", 0.9094, 0.176, 0.5111], ["N", 0.3088, 0.7711, 0.6841], ["O", 0.0672, 0.721, 0.806], ["Ti", 0.1778, 0.83, 0.803], ["Ti", 0.0253, 0.0229, 0.9881], ["La", 0.783, 0.9281, 0.2899], ["Ti", 0.2641, 0.6647, 0.3564], ["N", 0.3031, 0.7675, 0.9347], ["O", 0.0894, 0.1346, 0.3475], ["O", 0.9911, 0.2789, 0.1077], ["O", 0.2773, 0.1831, 0.7165], ["N", 0.822, 0.473, 0.5656], ["O", 0.678, 0.9826, 0.4627], ["O", 0.064, 0.5172, 0.6396], ["O", 0.4277, 0.3205, 0.4001], ["N", 0.399, 0.7763, 0.3495], ["N", 0.4776, 0.6286, 0.7966], ["N", 0.479, 0.3966, 0.9158], ["O", 0.1875, 0.9344, 0.4745], ["Ti", 0.808, 0.5982, 0.4549], ["La", 0.2584, 0.1915, 0.4776], ["O", 0.5276, 0.1225, 0.9698], ["N", 0.3439, 0.9678, 0.8263], ["Ti", 0.0156, 0.7062, 0.2807], ["N", 0.5465, 0.4022, 0.6309], ["O", 0.9741, 0.8428, 0.3481], ["Ti", 0.3864, 0.528, 0.915], ["Ti", 0.2173, 0.0794, 0.8138], ["O", 0.7445, 0.7668, 0.8164], ["O", 0.7056, 0.5332, 0.8177], ["O", 0.5473, 0.3107, 0.144], ["O", 0.9407, 0.1973, 0.7164], ["O", 0.7327, 0.2119, 0.052], ["O", 0.2383, 0.4753, 0.8891], ["O", 0.0899, 0.4879, 0.1224], ["O", 0.8625, 0.7067, 0.567], ["O", 0.0844, 0.1584, 0.8959], ["O", 0.6263, 0.6342, 0.0227], ["La", 0.7178, 0.8614, 0.6266], ["La", 0.417, 0.4459, 0.2236], ["O", 0.5934, 0.1182, 0.2932], ["N", 0.9008, 0.9787, 0.6131], ["O", 0.0805, 0.2813, 0.5379], ["N", 0.4124, 0.5804, 0.4804], ["La", 0.3787, 0.9121, 0.5184], ["O", 0.7047, 0.7155, 0.3835], ["La", 0.8699, 0.2684, 0.9067], ["La", 0.6909, 0.9629, 0.947], ["Ti", 0.4217, 0.4198, 0.523], ["La", 0.9004, 0.5808, 0.7405], ["N", 0.0084, 0.0319, 0.1476], ["O", 0.2697, 0.1065, 0.9913], ["O", 0.951, 0.7102, 0.1393], ["O", 0.3314, 0.0636, 0.3411], ["La", 0.0751, 0.4662, 0.4547], ["O", 0.678, 0.476, 0.3922], ["O", 0.4682, 0.1015, 0.5499], ["Ti", 0.9594, 0.4257, 0.1911], ["Ti", 0.6868, 0.3945, 0.5269], ["O", 0.5406, 0.8189, 0.9257]]}, "run_times": ["r²SCAN and HSE06 on the channel's crystal in our DFT code (4 atoms): 11 s on 16 vCPUs (Intel Xeon).", "melt, quench and vibrations of the glass with PET-MAD, 6 runs (101 atoms): 1,423 to 3,233 s each on 4 vCPUs (AMD EPYC).", "r²SCAN relaxation of the glass in our DFT code, 6 runs (101 atoms): 284 to 689 s each on 16 vCPUs (AMD EPYC, Intel Xeon).", "levels of the glass in our DFT code, once with HSE06 and twice with dielectric-dependent PBE0, 6 runs (101 atoms): 313 to 1,144 s each on 16 vCPUs (AMD EPYC, Intel Xeon).", "melt and quench of the insulator on the channel with PET-MAD, 10 runs (282 atoms): 1,027 to 2,028 s each on 16 vCPUs (AMD EPYC).", "r²SCAN relaxation of the stack in our DFT code, 10 runs (372 atoms): 540 to 810 s each on 16 vCPUs (AMD EPYC, Intel Xeon)."]}